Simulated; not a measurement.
{"formula": "TlSb", "space_group": "C2/m", "property": "relaxed structure and formation energy", "method": {"name": "r²SCAN+rVV10", "program": "our DFT code", "known_error": "On compounds with a large volume per atom in our tests, it missed measured formation enthalpies by 0.06 eV per atom and volumes by 1.7% on average. Its competing phases and elements may have used any of our builds. Put on one zero, their energies agreed within 0.13 meV per atom in nine of ten, but about one magnetic run in fifty ended in another state."}, "notes": ["A learned potential took the relaxation's first steps, and DFT finished it. No distortion of lower symmetry was looked for, except any that an order of spins or orbitals brings, so the crystal may be unstable against one.", "The values with spin–orbit coupling rest on a further run, with no atom moved. All the others leave it out. In our tests on six compounds, our DFT code and VASP differed by 0.01 eV per atom on average in the coupling's effect on the formation energy.", "The hull is built from a list of measured and predicted phases of these elements, in the same method. Most of those were relaxed by a learned potential and then loosely by DFT, which in a few left the potential's cell as it was.", "Without spin–orbit coupling, which lowers free atoms of Tl, Pb, Bi and Po, the cohesive energy is too high.", "The states at the Fermi level are averaged over about 0.1 eV.", "The formation energy is relative to hcp Tl and rhombohedral Sb."], "values": {"formation_energy_eV_per_atom": 0.008, "energy_above_hull_meV_per_atom": 31, "cohesive_energy_eV_per_atom": 2.57, "band_gap_eV": 0.0, "states_at_fermi_level_per_eV_per_atom": 0.3, "unenhanced_sommerfeld_coefficient_mJ_per_K2_per_mol_of_atoms": 0.7, "density_g_per_cm3": 8.6, "volume_Å3_per_atom": 31.5, "magnetic_order": "none", "formation_energy_with_spin_orbit_eV_per_atom": 0.037, "band_gap_with_spin_orbit_eV": 0.0, "states_at_fermi_level_with_spin_orbit_per_eV_per_atom": 0.33, "dimensions_of_bonding": 3, "is_polar": false, "nearest_neighbours_Å": {"Sb–Sb": 2.9, "Tl–Sb": 3.34}, "neighbours": {"Tl": "5 Sb (1 at 3.34, 2 at 3.38 and 2 at 3.41 Å) and 2 Tl at 3.42 and 3.61 Å", "Sb": "2 Sb at 2.90 Å (89° apart) and 5 Tl (1 at 3.34, 2 at 3.38 and 2 at 3.41 Å)"}, "lowest_mixture_of_other_formulas": [{"formula": "Tl3Sb", "space_group": "P6_3/m", "share_of_atoms": 0.667, "formation_energy_eV_per_atom": -0.035, "structure_is_from": "our own calculations"}, {"formula": "Sb", "share_of_atoms": 0.333}], "energy_above_that_mixture_meV_per_atom": 31}, "measured": ["Measured on TlSb (Pm-3m): volume 28.76 Å³/atom (diffraction)."], "structure": {"cell": {"a": 12.651, "b": 4.065, "c": 5.167, "beta": 108.51}, "sites": [["Tl", "4i", 0.0994, 0, 0.315], ["Sb", "4i", 0.3304, 0, 0.1339]], "relaxed_in": "r²SCAN+rVV10", "before_relaxation": {"source": "a calculated one from the Alexandria database", "space_group": "C2/m", "cell": {"a": 12.97, "b": 4.076, "c": 5.26, "beta": 107.61}, "sites": [["Tl", "4i", 0.1011, 0, 0.3161], ["Sb", "4i", 0.3298, 0, 0.1288]]}}, "notes_on_the_results": {"notes": ["Learned potentials relaxed some other structures of this formula and put them higher, and DFT didn't calculate them. The nearest are in space groups F-43m, P6_3mc and Pm-3m, and are estimated to lie about 110, 110 and 185 meV per atom higher.", "The relaxed crystal is itself among the listed phases, one from Alexandria.", "No moments survive from a start with parallel spins."]}, "run_times": {"relaxation_and_ground_state": ["The learned potential PET-MAD, first guess at the structure, which DFT may not use (4 atoms): 13 s on 4 vCPUs (Intel Xeon).", "Our DFT code, r²SCAN+rVV10 single point, 3 runs (4 atoms): from 5 s (72 k-points, spin-polarised) to 17 s (288 k-points, spin-polarised, light settings) on 4 vCPUs (AMD EPYC), summing to 33 s.", "Our DFT code, r²SCAN+rVV10 relaxation (4 atoms, 315 k-points, 9 steps): 17 s on 4 vCPUs (Intel Xeon 6975P-C).", "Our DFT code, r²SCAN+rVV10 relaxation (4 atoms, 1,944 k-points, 7 steps): 33 s on 16 vCPUs (AMD EPYC).", "Our DFT code, r²SCAN+rVV10 single point with band energies (4 atoms, 384 k-points, bands at 524 k-points): 17 s on 4 vCPUs (Intel Xeon 6975P-C).", "Our DFT code, r²SCAN+rVV10 single point with density of states (4 atoms, 1,176 k-points): 23 s on 4 vCPUs (Intel Xeon 6975P-C).", "Our DFT code, r²SCAN+rVV10+SOC single point with density of states (4 atoms, 1,176 k-points): 31 s on 16 vCPUs (Intel Xeon).", "Together these used 24 vCPU-minutes."]}}